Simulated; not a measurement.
{"formula": "CaAsP", "space_group": "C2", "property": "band gap", "method": {"name": "HSE06, without phonons or spin–orbit coupling, but for the values that name the coupling", "program": "dft"}, "notes": ["HSE06's band edges were sought on its k-mesh, at points where the ground state's bands lie at or near their edges, and where its own levels pointed to a narrower gap. So a place that symmetry doesn't fix is usually taken from those bands, and is only rough.", "Coordinates of k are in the reciprocal axes of the conventional cell."], "structure": {"cell": {"a": 5.519, "b": 9.567, "c": 5.728, "beta": 114.66}, "sites": [["Ca", "2a", 0, 0, 0], ["Ca", "2b", 0, 0.265, 0.5], ["As", "4c", 0.0989, 0.5262, 0.2354], ["P", "4c", 0.0879, 0.7419, 0.7132]], "relaxed_in": "r²SCAN", "starting_structure": "a calculated one from the Alexandria database"}, "values": {"band_gap_eV": 0.99, "gap_type": "indirect", "valence_top_at": "near k = (0.53, 0.02, −0.17)", "conduction_bottom_at": "near k = (0.17, 0, 0.12)", "least_direct_gap_eV": 1.25, "least_direct_gap_at": "zone-boundary point k = (0.5, 0.5, 0)", "band_gap_with_spin_orbit_eV": 0.98}, "ground_state": {"method": "r²SCAN", "program": "dft", "energy_above_hull_meV_per_atom": 60, "band_gap_eV": 0.67, "magnetic_order": "none"}, "notes_on_the_results": {"notes": ["The gap with spin–orbit coupling is HSE06's, less the 0.01 eV that the coupling takes from the gap in r²SCAN on this structure."], "on_the_method": {"known_error": "In our tests on 27 semiconductors to which it gave under 1 eV, HSE06 missed the measured gap by 0.2 eV on average."}}, "run_times": {"this_property": ["HSE06 single point with band energies (6 atoms, 5×5×5 k-mesh, bands at 8 k-points): 31 s on 16 vCPUs (AMD EPYC).", "r²SCAN+SOC single point with band energies (6 atoms, 5×5×5 k-mesh, with a search for the band edges over many further k-points): 25 s on 16 vCPUs (AMD EPYC).", "Together these used 15 vCPU-minutes.", "Of these, the runs added for a study of the band edges with spin–orbit coupling (methods run: r²SCAN+SOC) used 6.7 vCPU-minutes.", "A calculation may also rest on runs that weren't added for it."]}}